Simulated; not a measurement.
{"formula": "FrGdW2O8", "space_group": "C2/c", "property": "altermagnetism and spin splitting", "method": {"name": "r²SCAN+U (U = 3 eV on W)", "program": "dft", "known_error": "Its classing of a given order agreed with a second analysis for all 137 antiferromagnets in our tests, so it is as sure as the calculated order and structure."}, "notes": ["These values belong to the calculated collinear order, which may well not be the real one, and another order would have others.", "The values leave out spin–orbit coupling.", "The remaining notes are on the crystal's structure and ground state.", "Nearly all the compounds of Fr from which the hull is built are copies of like elements' compounds, so a missing competing phase is likelier than usual.", "In our tests on oxides, the gap in r²SCAN with a U missed measured ones by 0.5 eV on average, and was about as often too wide as too narrow.", "With spin–orbit coupling a gap in r²SCAN+U is usually too narrow, so it needn't be nearer the real one than the gap without.", "r²SCAN+U can choose the wrong magnetic order, or give one to a crystal that really has none."], "caution": "The crystal's structure or ground state is in some doubt; see the notes after the results.", "structure": {"cell": {"a": 10.837, "b": 10.749, "c": 7.643, "beta": 130.15}, "sites": [["Fr", "4e", 0, 0.196, 0.25], ["Gd", "4e", 0, 0.7737, 0.25], ["W", "8f", 0.1911, 0.4962, 0.7245], ["O", "8f", 0.022, 0.3943, 0.9682], ["O", "8f", 0.1382, 0.0789, 0.7066], ["O", "8f", 0.1832, 0.4357, 0.4293], ["O", "8f", 0.2261, 0.1548, 0.1334]], "relaxed_in": "r²SCAN+U (U = 3 eV on W)", "starting_structure": "a guess, made by putting other elements into another crystal's structure, with its cell estimated from like compounds, by learned potentials and a fit to DFT's volumes"}, "values": {"is_altermagnet": false, "largest_spin_moment_within_a_sphere_μB": 6.89}, "ground_state": {"method": "r²SCAN+U", "program": "dft", "energy_above_hull_meV_per_atom": 9, "magnetic_order": "antiferromagnetic", "kind_of_order_is_decided_in_this_method": false}, "notes_on_the_results": {"notes": ["In the calculated order, spins are opposed in all of the Gd–Gd pairs at 4.19 Å. The real crystal's pattern can be another.", "It isn't an altermagnet, since an inversion takes one spin's atoms to the other's, which makes the two spins' bands the same at every k-point. None of the orders that were searched is one.", "The remaining notes are on the crystal's structure and ground state.", "The magnetic order is undecided, since the lowest states are too close to rank with confidence."]}}